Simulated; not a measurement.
{"formula": "Mg4Au2Zn", "space_group": "R-3m", "property": "electric field gradients and quadrupole couplings", "method": {"name": "r²SCAN", "program": "dft", "known_error": "These runs use's own PAW data, which differ from the ground state's."}, "notes": ["The gradients are for atoms at rest. Vzz is the tensor's principal value of largest size. A coupling is the size of eQVzz/h, for the isotope's tabulated quadrupole moment Q (Stone, IAEA, INDC(NDS)-0833, 2021). A site's number counts its element's sites in the structure's order.", "Spin–orbit coupling is left out, which can move the gradients at and beside Au. In our tests it moved some heavy elements' by next to nothing, and Bi's in Bi₂Se₃ by over half."], "caution": "Some of these results are doubtful; see the notes after them.", "values": {"sites": {"Mg1": {"Vzz_1e21_V_per_m2": -1.04, "asymmetry": 0.0, "isotope": "25Mg", "quadrupole_coupling_size_MHz": 4.99, "highest_NQR_line_MHz": 1.5}, "Mg2": {"Vzz_1e21_V_per_m2": 1.08, "asymmetry": 0.0, "isotope": "25Mg", "quadrupole_coupling_size_MHz": 5.22, "highest_NQR_line_MHz": 1.57}, "Au": {"Vzz_1e21_V_per_m2": -0.54, "asymmetry": 0.0, "Vzz_axis": "along c (towards a neighbouring Mg)", "isotope": "197Au", "quadrupole_coupling_size_MHz": 7.19, "highest_NQR_line_MHz": 3.6}, "Zn": {"Vzz_1e21_V_per_m2": -0.05, "asymmetry": 0.0, "isotope": "67Zn", "quadrupole_coupling_size_MHz": 0.138, "highest_NQR_line_MHz": 0.041}}}, "structure": {"cell": {"a": 4.569, "c": 22.049}, "sites": [["Mg", "6c", 0, 0, 0.1286], ["Mg", "6c", 0, 0, 0.3805], ["Au", "6c", 0, 0, 0.253], ["Zn", "3a", 0, 0, 0]], "relaxed_in": "r²SCAN", "starting_structure": "a calculated one from the Alexandria database"}, "ground_state": {"method": "r²SCAN", "program": "dft", "energy_above_hull_meV_per_atom": 25, "magnetic_order": "none"}, "notes_on_the_results": {"notes": ["At Au, a coarser mesh of k-points changes the gradient by 16%.", "By Löwdin's projections in the DFT code, Au's d orbitals hold 9.83 electrons, and dxy + dx²−y² − (dxz + dyz)/2 − dz² is 0.00, with z along the axis of Vzz. These counts move charge from anions to cations, so they compare only between sites with like neighbours, and to about 0.03 electron. A positive imbalance makes Vzz more positive, but uneven p orbitals, which aren't counted, often outweigh it.", "The gradient at Au is less sure than the known error says. Those of linear gold(I) were 11 to 38% too small, and those of square-planar gold(III) up to 1.9 mm/s off, most of all where the measured one is near zero.", "At Mg1, Mg2 and Zn, a coarser mesh of k-points may change the gradient by up to a quarter, or by 0.04 × 10²¹ V/m² where it is small."]}, "run_times": {"this_property": ["r²SCAN single point with electric field gradients (7 atoms, 2,916 k-points): 48 s on 4 vCPUs (Intel Xeon).", "r²SCAN single point with electric field gradients on a coarser k-mesh as a check (7 atoms, 1,372 k-points): 21 s on 4 vCPUs (Intel Xeon).", "r²SCAN single point (7 atoms, 864 k-points): 23 s on 4 vCPUs (AMD EPYC).", "Together these used 6.1 vCPU-minutes."]}}